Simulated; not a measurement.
{"formula": "LaCo4", "space_group": "I4/mmm", "property": "optical response and colour of a metal", "method": {"name": "r²SCAN", "program": "dft", "known_error": "In our tests on 21 metals, its reflectance near 633 nm missed the measured one by 4 percentage points in the median, but by 19 to 28 in copper, TiN and AuAl₂, and in an earlier test by 38 in VN."}, "notes": ["The spectrum is that of independent particles, without local fields or spin–orbit coupling. The free electrons' damping isn't calculated, but taken as 0.1 eV. The transitions between bands are smeared by 0.1 eV, and their lifetimes, which would smooth peaks and dips, are left out.", "A reflectance is a flat surface's at normal incidence, and the colour is that of its mirror reflection in daylight. They and ε are means over polarisations. The film is free-standing and has that mean ε, and the sunlight is AM1.5G. The sphere is far smaller than the wavelength, and a value for a range is a mean over photon energy.", "These are the figures of the magnetic order that is given, and can change much with that order. The plasma energy and colour can be far off if the moments are false. r²SCAN misplaces the f levels of La, so the transitions from or to them are unreliable.", "The lowest plasmon is taken as the first energy at which ε₁ rises through zero with an ε₂ under 2, or under 5 if that zero is sharp. The strongest peak of energy loss can lie far higher. Over 8 eV ε₁ often grazes zero, so the plasmon can be many eV wide, and another zero could have counted. Its energy hasn't been tested against measurement.", "The remaining notes are on the crystal's structure and ground state.", "r²SCAN puts the magnetic metals Cr, Fe and Co too low in energy beside many of their compounds, so one that has been made can seem unstable, most of all where that element is among its competing phases.", "r²SCAN can give a metal moments that are too large, or that the real one lacks, and can choose the wrong order."], "values": {"unscreened_plasma_energy_of_free_electrons_eV": 3.64, "least_unscreened_plasma_energy_over_polarisations_eV": 2.72, "polarisation_of_plasmon_and_onset": "across c", "lowest_plasmon_eV": 12.31, "interband_onset_eV": null, "reflectance_percent": {"450 nm": 54, "550 nm": 55, "633 nm": 55, "650 nm": 55}, "permittivity_at_633_nm": {"ε1": -2.0, "ε2": 19}, "interband_ε2": {"0.5 eV": 91, "0.75 eV": 73, "1 eV": 48, "1.25 eV": 36, "1.5 eV": 25, "2 eV": 19, "3 eV": 14, "5 eV": 7.7}, "plasmonic_quality_−ε1/ε2_at_633_nm": 0.11, "colour_CIELAB": {"L*": 79, "a*": 1, "b*": 1, "C*": 1}, "sunlight_absorbed_by_an_opaque_piece_percent": 38, "daylight_through_a_10_nm_film_percent": 24, "width_of_hyperbolic_range_eV": 0.0, "absorption_of_a_small_sphere_in_water_um2_per_um3": {"400 to 700 nm": 16, "700 to 1350 nm": 4.7}, "mean_interband_ε2_from_800_to_2500_nm": 53}, "structure": {"cell": {"a": 4.045, "c": 9.76}, "sites": [["La", "2a", 0, 0, 0], ["Co", "4d", 0, 0.5, 0.25], ["Co", "4e", 0, 0, 0.3707]], "relaxed_in": "r²SCAN", "starting_structure": "a calculated one from the Alexandria database"}, "ground_state": {"method": "r²SCAN", "program": "dft", "energy_above_hull_meV_per_atom": 87, "magnetic_order": "ferromagnetic"}, "notes_on_the_results": {"notes": ["The free electrons' plasma energy is 3.64 eV (4.0 across c and 2.7 along c). The plasmon is given for light polarised across c, where the crystal conducts best. That polarisation's ε₁ first rises through zero at 9.42 eV, but with an ε₂ of 2.1 that is too damped to count as a plasmon. With such a loss a zero counts only if its width is under a fifth of its energy, and this one's width is 3.34 eV. The lowest zero that is sharp, or has little loss, is the plasmon at 12.31 eV.", "Up to 8 eV, the mean ε₂ of the transitions between bands has a local peak of 92 at 0.5 eV. For light polarised across c, the ε₂ of the transitions between bands is already over 1 at 0.3 eV, the lowest energy that is looked at, so no onset is given. A clear window, in which it stays under 1 just above the plasmon, is looked for only where the plasmon lies under 5 eV.", "At 633 nm, depending on the polarisation, it reflects 56% across c and 53% along c, a contrast of 3 points.", "The absorption of a small sphere of it in water has no strong, clear peak between 0.5 and 5 eV, but rises to 69 μm² per μm³ by 5 eV. The sphere's plasmon needs ε₁ near −3.5 and a small ε₂.", "From 0.3 eV, the lowest energy that is looked at, to 0.61 eV, ε₁ is negative for one polarisation and positive for another, and that is the widest of several such stretches. But to count as hyperbolic it has to be larger in size than ε₂ in both, and no such range is 0.05 eV wide. Within that stretch it comes nearest at 0.33 eV, where ε is −53 + 124i across c and 39 + 98i along c."]}, "run_times": {"this_property": ["r²SCAN single point with independent-particle optics (5 atoms, 1,125 k-points, 101 bands, k·p interpolation between the k-points, spin-polarised): 4.7 min on 4 vCPUs (Intel Xeon)."]}}